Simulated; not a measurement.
{"formula": "YScRuO6", "space_group": "P-31c", "property": "magnetic moments under pressure", "method": {"name": "r²SCAN, from cells of slightly less and more volume with the shape and atoms relaxed, at 0 K", "program": "dft", "known_error": "In our tests of r²SCAN on three strongly magnetic metals, the net moment's fall with pressure was within 12% of the measured one in two of them, but three times too small in YFe₂, and in 29 crystals whose d ln m/d ln V was 1 or more, another meta-GGA found no magnetic order in half, and typically differed by a factor of two in the rest."}, "notes": ["The remaining notes are on the crystal's structure and ground state.", "Without a U, r²SCAN can turn an insulating oxide or halide with moments into a metal.", "r²SCAN can give a metal moments that are too large, or that the real one lacks, and can choose the wrong order."], "caution": "The crystal's structure or ground state is in some doubt; see the notes after the results.", "structure": {"cell": {"a": 5.228, "c": 9.568}, "sites": [["Y", "2b", 0, 0, 0], ["Sc", "2c", "1/3", "2/3", 0.25], ["Ru", "2d", "2/3", "1/3", 0.25], ["O", "12i", 0.0254, 0.3681, 0.6379]], "relaxed_in": "r²SCAN", "starting_structure": "a calculated one from the Alexandria database"}, "values": {"log_moment_slope_with_log_volume": 0.06, "hydrostatic_bulk_modulus_GPa": 146}, "ground_state": {"method": "r²SCAN", "program": "dft", "energy_above_hull_meV_per_atom": 84, "magnetic_order": "ferromagnetic"}, "notes_on_the_results": {"notes": ["With 2% less and more volume (steps of 0.02 in ln V), and the shape and atoms relaxed, in the same magnetic order, the pressure changes by +3.03 and −2.82 GPa, which is a bulk modulus of 146 GPa. Each 1% of volume changes a by 0.19% and c by 0.61%.", "The integral of the spin density's size, which is 0.24 μB per atom, changes by −0.12% when squeezed and by +0.12% when stretched, so d ln m/d ln V is 0.06. The net moment doesn't change.", "The remaining notes are on the crystal's structure and ground state.", "The Ru ions lie on a symmetry axis and, by a rough count from the net moment, may have their d level partly filled. Uniform strains that split it led to no clearly lower state, but no run started from a Jahn–Teller distortion that alternates from ion to ion. So r²SCAN could have missed a gap that needs such a distortion, or an order of the orbitals or charges.", "The ground state leaves out spin–orbit coupling, which is strong on Ru, and can change or remove the moments, and with them the order and any gap."]}, "run_times": {"this_property": ["r²SCAN relaxation in a fixed cell, 5 runs (18 atoms, 600 k-points, spin-polarised): from 43 s (1 step) to 75 s (3 steps) on 16 vCPUs (Intel Xeon), summing to 4.9 min."]}}